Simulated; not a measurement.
{"formula": "Cu3ZnF7", "space_group": "R3m", "property": "phonon spectrum", "method": {"name": "harmonic phonons by finite displacements in r²SCAN", "program": "Our DFT code for the forces and phonopy 4.13 for the interpolation, with our own scripts for the force constants and sums", "known_error": "In our tests of r²SCAN, 11 of 136 crystals with a measured structure had an imaginary mode, and in 7 crystals whose lowest mode was at 20i to 73i cm⁻¹, VASP's lay within 9 cm⁻¹ of it."}, "notes": ["The force constants are from frozen waves at 4 distinct wavevectors, on a superlattice that is at least 11 Å across.", "The electrons are smeared by 0.15 eV, which weakens any anomaly that comes from the Fermi surface.", "The zone's boundary is listed only where a wave doubles the cell.", "The k-points can move a metal's low modes far: in our tests a denser mesh raised one by half in one metal, and made a large imaginary one real in another.", "The spectrum is that of this magnetic state, and weak moments that the real metal lacks could hide an instability.", "The dispersion's lines are in the reciprocal axes of the conventional cell, and run from Γ up to the wave that doubles the primitive cell. A point with * is interpolated, which is least sure for the lowest branches, and can make a real mode imaginary.", "A negative frequency is an imaginary one.", "Wavevectors q are in the reciprocal axes of the conventional cell. After ≡ comes the shortest equivalent one.", "The remaining notes are on the crystal's structure and ground state.", "Without a U, r²SCAN can turn an insulating oxide or halide with moments into a metal.", "r²SCAN can give a metal moments that are too large, or that the real one lacks, and can choose the wrong order."], "caution": "Some of these results are doubtful; see the notes after them.", "structure": {"cell": {"a": 8.614, "c": 7.14}, "sites": [["Cu", "9b", 0.1251, 0.8749, 0], ["Zn", "3a", 0, 0, 0.5758], ["F", "3a", 0, 0, 0.8604], ["F", "9b", 0.2101, 0.7899, 0.2014], ["F", "9b", 0.2074, 0.7926, 0.7873]], "relaxed_in": "r²SCAN", "starting_structure": "a calculated one from the Alexandria database"}, "values": {"has_imaginary_modes": true, "most_imaginary_frequency_cm-1": -72, "most_imaginary_at": "Γ", "highest_frequency_cm-1": 571, "optical_frequencies_at_gamma_cm-1": [-72, -49, -49, 80, 82, 82, 92, 92, 98, 117, 128, 128, 191, 191, 194, 200, 200, 274, 274, 279, 304, 306, 306, 344, 385, 385, 414, 531, 531, 571], "frequencies_at_zone_boundary_cm-1": {"q = (1/2, 0, 1/2)": [-70, -42, -41, 24, 38, 75, 80, 80, 95, 102, 109, 111, 121, 130, 149, 157, 179, 191, 194, 204, 254, 270, 279, 298, 309, 311, 351, 381, 384, 411, 531, 532, 568], "q = (0, 1/2, 1) ≡ (1/2, 1/2, 0)": [-58, -41, -22, 45, 54, 60, 74, 77, 85, 92, 99, 116, 126, 144, 154, 161, 174, 184, 192, 219, 237, 269, 278, 299, 320, 320, 348, 380, 380, 411, 531, 533, 565], "q = (0, 0, 3/2) ≡ (0, 1, 1/2)": [-26, -26, -20, 41, 41, 60, 63, 65, 65, 93, 94, 94, 119, 119, 153, 153, 195, 197, 213, 213, 246, 272, 301, 301, 326, 326, 335, 376, 376, 416, 532, 532, 563]}, "dispersion_cm-1": {"(ζ, 0, 0)": {"ζ = 0": [-72, -49, -49, 0, 0, 0, 80, 82, 82, 92, 92, 98, 117, 128, 128, 191, 191, 194, 200, 200, 274, 274, 279, 304, 306, 306, 344, 385, 385, 414, 531, 531, 571], "ζ = 3/4*": [-65, -45, -41, 37, 56, 74, 76, 83, 83, 90, 105, 113, 130, 130, 151, 168, 173, 186, 197, 218, 234, 268, 286, 299, 316, 319, 347, 379, 381, 412, 532, 532, 564], "ζ = 3/2": [-58, -41, -22, 45, 54, 60, 74, 77, 85, 92, 99, 116, 126, 144, 154, 161, 174, 184, 192, 219, 237, 269, 278, 299, 320, 320, 348, 380, 380, 411, 531, 533, 565]}, "(ζ, ζ, 0)": {"ζ = 0": [-72, -49, -49, 0, 0, 0, 80, 82, 82, 92, 92, 98, 117, 128, 128, 191, 191, 194, 200, 200, 274, 274, 279, 304, 306, 306, 344, 385, 385, 414, 531, 531, 571], "ζ = 1/3*": [-66, -36, -27, 44, 48, 55, 74, 80, 83, 94, 100, 111, 129, 130, 145, 167, 184, 189, 192, 213, 245, 268, 281, 301, 314, 319, 348, 381, 382, 412, 531, 532, 566], "ζ = 1/2": [-58, -41, -22, 45, 54, 60, 74, 77, 85, 92, 99, 116, 126, 144, 154, 161, 174, 184, 192, 219, 237, 269, 278, 299, 320, 320, 348, 380, 380, 411, 531, 533, 565]}, "(0, 0, ζ)": {"ζ = 0": [-72, -49, -49, 0, 0, 0, 80, 82, 82, 92, 92, 98, 117, 128, 128, 191, 191, 194, 200, 200, 274, 274, 279, 304, 306, 306, 344, 385, 385, 414, 531, 531, 571], "ζ = 3/4*": [-60, -59, -59, 46, 46, 82, 83, 86, 86, 103, 103, 127, 132, 132, 146, 168, 168, 190, 190, 192, 257, 267, 284, 284, 314, 314, 353, 381, 381, 409, 533, 533, 565], "ζ = 3/2": [-26, -26, -20, 41, 41, 60, 63, 65, 65, 93, 94, 94, 119, 119, 153, 153, 195, 197, 213, 213, 246, 272, 301, 301, 326, 326, 335, 376, 376, 416, 532, 532, 563]}}, "density_of_states": {"bin_width_cm-1": 40, "percent_of_modes": [3, 10, 14, 9, 11, 5, 5, 11, 4, 6, 3, 0, 0, 6, 3], "percent_imaginary": 9.1}, "mean_frequency_cm-1": null, "zero_point_energy_meV_per_atom": null, "vibrational_entropy_J_per_K_mol_atoms": null, "isochoric_heat_capacity_J_per_K_mol_atoms": null}, "ground_state": {"method": "r²SCAN", "program": "our DFT code", "energy_above_hull_meV_per_atom": 159, "magnetic_order": "ferromagnetic"}, "notes_on_the_results": {"notes": ["The imaginary modes weren't calculated again with more k-points, although too few can make one where the bands are steep.", "There are imaginary modes at 4 of the 4 wavevectors that were calculated. The lowest calculated mode is 72i cm⁻¹ at Γ. It has 63% of its kinetic energy on Cu and 37% on F, and moves the atoms mostly perpendicular to c. F moves furthest. So in r²SCAN the crystal would distort at 0 K, but that functional can invent such a mode in a magnetic metal. In our test it gave a stable ferromagnet (hcp Co) a mode of about 250i cm⁻¹ in two codes, where PBEsol has a real one at 266 cm⁻¹.", "The sums over the modes don't count as values, since they need every mode to be real. With every imaginary mode, which is 9.1% of all, taken as a real one of the same size, the sums over the zone give a mean frequency of 214 cm⁻¹, a zero-point energy of 39.8 meV per atom, and at 298 K an entropy of 33.1 and a heat capacity of 22.2 J/(K·mol of atoms). The lowest gap in the spectrum runs from 326 to 335 cm⁻¹.", "It's calculated as a metal, without LO–TO splitting, so if the real crystal has a gap, the top of each band of modes may be too low.", "The forces are those of its calculated ferromagnetic order at 0 K."]}, "run_times": {"this_property": ["Our DFT code, r²SCAN single point, 63 runs (spin-polarised): from 33 s (11 atoms, 8×8×8 k-mesh) to 3.9 min (22 atoms, 256 k-points) on 16 vCPUs, summing to 2.3 h.", "phonopy, phonon spectrum and thermal properties from given force constants (11 atoms): 2 s on 4 vCPUs (Intel Xeon).", "phonopy, phonon density of states from given force constants (11 atoms): 2 s on 4 vCPUs (Intel Xeon).", "phonopy, phonon dispersion from given force constants (11 atoms): 2 s on 4 vCPUs (Intel Xeon).", "Together these used 36 vCPU-hours."]}}